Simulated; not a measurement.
{"formula": "Rb2CuVCl6", "space_group": "P-3m1", "property": "orbital make-up of the electronic states", "method": {"name": "r²SCAN+U+rVV10 (U = 1 eV on V), with Löwdin's projections of the states", "program": "our DFT code", "known_error": "In our tests on eleven compounds of Cr to Ni, VASP's U, which acts on other orbitals than our DFT code's, gave the d states 1 to 9 points more of the valence edge, in one made the lowest empty state another band's, and moved the d states' centre up by up to 0.4 eV and the anion's p down by up to 0.6 in the five where those were compared, while another choice of orbitals often changes a share by 10 to 60% of itself."}, "notes": ["Our DFT code projects the states on free atoms' orbitals, made orthogonal by Löwdin's method, and our own script averages over energy, so counts and shares are approximate.", "A shell's centre is the mean energy of the middle 80% of its filled states, over all its element's atoms, and its marks are the means around their 10% and 90% points. Its count includes its share of the bonds, so a formally empty shell has one too.", "Energies are from the valence-band top, and states are counted down to −12 eV, or −17 for Rb 4p, V 3d and Cl 3p. A shell may have gaps between its marks, so its centre is a mean and needn't be a level. Weight in a distant band can pull a mark far out, and the centre too.", "The U lowers the filled states of the shell that it acts on and raises the empty ones, so these figures depend on its size.", "The shares of the highest filled and the lowest empty state are means over any states that are degenerate with them. Those within 0.3 eV can differ, since a flatter band nearby can outweigh that state.", "The rest of the states lies in shells that aren't named, such as most elements' outer s, or in no orbital, as between the atoms. Most metals' empty p shells aren't projected on, so their neighbours' counts and shares take in part of that weight.", "These states are calculated without spin–orbit coupling, which would split Rb 4p.", "The remaining notes are on the crystal's structure and ground state.", "r²SCAN binds monovalent Cu in halides too weakly against divalent Cu and the metal, by 0.3 to 0.5 eV for each Cu atom in our tests against measurement. So it makes the real CuCl, CuBr and CuI unstable, and halides with less Cu too stable.", "In our tests on five chlorides and bromides, the gap in r²SCAN with a U was up to 1.5 eV too narrow.", "r²SCAN+U+rVV10 can choose the wrong magnetic order, or give one to a crystal that really has none."], "caution": "The crystal's structure or ground state is in some doubt; see the notes after the results.", "values": {"filled_shells": {"Rb 4p": {"electrons_per_atom": 6.0, "centre_eV": -10.64, "lower_mark_eV": -10.7, "upper_mark_eV": -10.6}, "Cu 3d": {"electrons_per_atom": 9.8, "centre_eV": -0.95, "lower_mark_eV": -3.2, "upper_mark_eV": -0.1}, "V 3d": {"electrons_per_atom": 3.4, "centre_eV": -2.88, "lower_mark_eV": -6.0, "upper_mark_eV": -1.2}, "Cl 3p": {"electrons_per_atom": 5.6, "centre_eV": -3.69, "lower_mark_eV": -5.1, "upper_mark_eV": -2.1}}, "shares_within_0.3_eV_of_the_valence_band_top_percent": {"Cu 3d": 72, "Cl 3p": 25, "V 3d": 1, "the rest": 2}, "shares_within_0.3_eV_of_the_conduction_band_bottom_percent": {"V 3d": 77, "Cl 3p": 15, "Cu 3d": 7, "the rest": 1}, "shares_of_the_highest_filled_state_percent": {"Cu 3d": 65, "Cl 3p": 29, "V 3d": 5, "the rest": 1}, "shares_of_the_lowest_empty_state_percent": {"V 3d": 84, "Cl 3p": 13, "the rest": 3}, "other_spins_edge_below_the_valence_band_top_eV": 0.11, "other_spins_edge_above_the_conduction_band_bottom_eV": 1.47, "top_and_bottom_have_opposite_spins": false}, "structure": {"cell": {"a": 6.963, "c": 5.793}, "sites": [["Rb", "2d", "1/3", "2/3", 0.2446], ["Cu", "1a", 0, 0, 0], ["V", "1b", 0, 0, 0.5], ["Cl", "6i", 0.1635, 0.8365, 0.7377]], "relaxed_in": "r²SCAN+U+rVV10 (U = 1 eV on V)", "starting_structure": "a calculated one, made by putting other elements into a structure from the Materials Project or the Crystallography Open Database and relaxing it with the learned potential PET-OMat"}, "ground_state": {"method": "r²SCAN+U+rVV10", "program": "our DFT code", "energy_above_hull_meV_per_atom": 1, "magnetic_order": "ferromagnetic", "kind_of_order_is_decided_in_this_method": false}, "notes_on_the_results": {"notes": ["The highest energy at which Rb 4p holds most of the states is −10.54 eV, and the next band begins 4.35 eV above that.", "The remaining notes are on the crystal's structure and ground state.", "The magnetic order is undecided, since the lowest states are too close to rank with confidence.", "The gap depends on the order: in r²SCAN+U+rVV10 and on the same k-points, another state, with opposed spins and no net moment, has a gap that is 0.09 eV wider.", "The electrons with a U may settle in several states, and this is the lowest that a search found in this cell."]}, "run_times": {"this_property": ["Our DFT code, r²SCAN+U+rVV10 single point with density of states (10 atoms, 5×5×5 k-mesh, 810-point k-mesh for the density of states, spin-polarised): 45 s on 16 vCPUs (Intel Xeon)."]}}